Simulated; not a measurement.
{"material": "amorphous SiO₂/largely crystalline HfO₂ with an oxide layer of 50% La and 50% Zr, at 3.6×10¹⁴ cations/cm²", "family": "thinner and thicker dipole layers between amorphous silica and largely crystalline hafnia", "design": {"dopant": "La", "codopant": "Zr", "share": 50, "cations": 4}, "added_cations_1e14_per_cm2": {"La": 1.81, "Zr": 1.81}, "method": "Learned potentials made this structure. NEP89 quenched the two films, and PET-MAD relaxed them, and then, with every mass set to 25 u, melted the middle of the stack at 5000 K, held it at 3200 K for 4.5 ps, cooled it to 1400 K in 9 ps and then to 100 K, and relaxed it. r²SCAN at 500 eV (PAW, Γ point, dipole correction) then relaxed it for up to 12 steps, towards 0.12 eV/Å. Atoms tagged 0 stayed where the potentials put them, and those tagged 2 moved as one body. The undoped stacks' and crystalline oxides' values were calculated beforehand in the DFT code, with the same PAW files. A threshold shift is the vacuum step of a blank, which is the same stack with a layer of HfO₂, less this stack's. The blank's layer has as many cations as this one. What HSE06 adds to the blank is taken from a blank with eight. No cell was tested for whether bonds still join the silica to the hafnia.", "check_against_measurements": "At this dose the method failed its check. With La, Al and Y, mean shifts from the blank were 0.165 V off, where predicting no shift gives 0.166, though the three came out in the measured order. From the stack with no layer, which wasn't the check's zero, they were 0.05 V off. The measured values were interpolated or scaled from other doses, and the other elements and quantities are unchecked at this one. Measured with La alone, in other stacks: −55 mV for each 10¹⁴/cm² (Suarez-Segovia et al., IEEE Electron Device Letters), and −0.35 V from a cap of unknown dose (Sato et al., VLSI Symposium 2008). No measured shift was compared for Zr.", "limits": "There is no silicon channel, gate metal or fixed charge, and the layer was put at the interface by hand. The potentials have no explicit long-range electrostatics. PET-MAD's energies favour large dipoles more than r²SCAN's do, so it probably exaggerates differences between layers. The slab's free faces can set its gap. The melt's height is fixed by an assumed volume for each oxide, which the added thickness mostly repeats.", "note": "This is one small glass. Its step scatters from glass to glass by 0.6 to 1.2 V, depending on the layer, so only the mean of many is a prediction. A state's shares are as the DFT code divides it among the atoms, and another division would give other shares.", "zero_of_the_shifts": "The blank only adds HfO₂ to HfO₂, which should shift nothing, yet its vacuum step lies 0.21 ± 0.05 V from that of the stack with no layer, for an unknown cause. So the zero of these shifts is unsure by about that much, and those from the blank were mostly more negative than the measured ones.", "threshold_shift_of_all_cells_V": {"mean": -0.257, "standard_error": 0.071, "cells": 127, "mean_from_the_stack_with_no_layer": -0.046}, "r2SCAN": {"vacuum_step_hafnia_less_silica_eV": -1.891, "slab_gap_eV": 4.071, "highest_filled_state_shares": {"O": 0.92, "Si": 0.04, "Hf": 0.0, "Zr": 0.0, "La": 0.04}, "lowest_empty_state_shares": {"O": 0.39, "Si": 0.0, "Hf": 0.58, "Zr": 0.03, "La": 0.0}, "threshold_shift_V": 0.663, "largest_force_left_eV_per_angstrom": 0.246, "dopants": {"La": {"effective_coordination_number": 5.01, "oxygen_bond_angstrom": 2.418, "share_of_its_oxygens_on_Si": 0.73, "share_of_its_oxygens_on_Hf": 0.36}, "Zr": {"effective_coordination_number": 4.34, "oxygen_bond_angstrom": 2.031, "share_of_its_oxygens_on_Si": 0.4, "share_of_its_oxygens_on_Hf": 0.8}}, "Si_O_Si_bridges": 41, "oxygens_on_one_Si": 15, "O_O_bonds": 0}, "structure_from_the_learned_potentials": {"cell_angstrom": [10.5, 10.5, 28.0], "elements": "O Si Si O O O Si O O O O Si O Si Si O Si Si O O O Si Si O O O O O O O O O Si O O O Si Si O O O Si O O O O Si O Si O Si O O O O Si O O Si Si O O Si Si O O Si O Si O O O Hf O O Hf O O Hf O O O Hf Hf Hf O O Hf O O Hf O O Hf O O O Hf O O O O O O Hf Hf O O O O O O O O O O O Hf Hf O O O O O O Hf Hf O O Hf O O Hf Hf Hf O O O O Hf O Hf Hf Hf O Zr O O La O La O O O Zr", "tags": "11011110011110101111101110110111100101000000001100000110011111001001000012212211222112212211122211111112211121121222122111212212221122222111122111111111111", "positions_angstrom": [[1.356, 2.489, 9.652], [2.088, 8.182, 9.318], [0.545, 3.571, 8.818], [0.292, 1.916, 12.259], [10.156, 4.316, 9.977], [3.5, 9.105, 12.131], [0.866, 1.402, 10.774], [4.433, 6.752, 5.231], [5.133, 9.379, 5.727], [8.234, 9.173, 10.386], [4.863, 5.5, 9.469], [8.723, 4.97, 10.369], [3.546, 8.834, 9.64], [8.955, 9.348, 6.867], [3.498, 4.24, 14.434], [5.259, 4.156, 5.287], [8.542, 6.108, 13.188], [4.558, 9.008, 10.872], [10.04, 0.614, 10.318], [7.479, 5.553, 14.377], [7.138, 2.582, 14.916], [8.358, 6.497, 8.121], [1.879, 8.744, 12.183], [5.299, 10.404, 10.545], [1.568, 1.229, 16.964], [4.256, 7.725, 7.668], [8.811, 6.459, 9.675], [8.624, 5.04, 11.98], [6.817, 6.023, 8.045], [4.652, 9.479, 16.554], [5.851, 8.072, 11.196], [7.994, 7.499, 12.569], [5.824, 0.948, 9.346], [9.848, 2.943, 7.843], [9.446, 10.3, 8.081], [0.917, 9.821, 12.927], [4.066, 5.213, 5.665], [0.364, 0.79, 13.411], [5.896, 3.523, 7.697], [5.955, 1.586, 5.772], [10.474, 4.151, 5.554], [6.244, 3.152, 6.151], [1.408, 8.662, 7.904], [2.59, 8.597, 5.664], [10.284, 9.016, 5.942], [8.441, 7.936, 7.441], [4.118, 9.519, 14.965], [7.466, 0.959, 9.406], [6.064, 0.06, 6.385], [7.864, 3.404, 5.965], [1.165, 8.214, 6.371], [2.559, 4.74, 5.217], [1.379, 4.453, 7.72], [5.123, 2.246, 9.944], [1.805, 7.439, 13.158], [1.242, 4.994, 6.169], [0.971, 6.608, 6.2], [2.451, 6.594, 9.187], [7.325, 8.721, 11.684], [8.766, 10.497, 9.563], [3.524, 3.11, 15.712], [7.35, 4.275, 9.8], [9.262, 3.897, 6.629], [3.867, 6.323, 8.458], [2.24, 0.669, 11.082], [5.434, 0.229, 7.885], [4.122, 8.143, 6.07], [1.262, 8.417, 10.697], [6.134, 4.733, 8.758], [9.126, 5.378, 7.271], [7.634, 10.082, 6.228], [3.843, 5.244, 7.264], [0.748, 10.123, 15.894], [5.569, 7.77, 20.966], [5.568, 10.493, 20.773], [9.047, 1.29, 18.417], [9.069, 7.769, 20.965], [7.321, 5.283, 22.727], [8.047, 3.969, 15.767], [3.929, 4.206, 18.43], [9.071, 10.493, 20.773], [0.318, 2.842, 22.777], [9.069, 3.99, 22.354], [9.105, 5.131, 18.652], [5.893, 6.812, 15.108], [3.818, 5.284, 22.728], [9.067, 2.519, 20.965], [1.239, 3.0, 15.828], [3.818, 8.092, 22.78], [7.318, 2.842, 22.783], [8.595, 8.205, 16.926], [0.363, 1.235, 19.208], [7.125, 9.982, 12.652], [9.07, 9.239, 22.356], [0.32, 8.092, 22.779], [0.32, 0.034, 22.73], [4.588, 0.351, 14.23], [2.213, 0.34, 18.7], [4.828, 8.2, 14.313], [3.729, 6.674, 19.074], [2.156, 6.544, 16.873], [1.921, 4.732, 14.753], [8.777, 3.259, 17.848], [0.318, 5.284, 22.728], [2.07, 3.989, 22.354], [5.476, 5.57, 18.53], [5.961, 1.136, 17.007], [7.19, 8.97, 18.175], [7.319, 0.032, 22.73], [6.245, 4.19, 17.18], [5.226, 6.882, 17.004], [9.071, 5.243, 20.77], [3.944, 1.462, 18.838], [2.07, 10.492, 20.773], [5.57, 5.244, 20.772], [5.57, 2.519, 20.967], [7.258, 1.141, 19.196], [5.57, 3.99, 22.354], [7.318, 6.655, 21.254], [9.373, 10.335, 17.074], [0.285, 6.175, 19.101], [10.428, 8.219, 15.815], [2.07, 2.518, 20.965], [7.359, 6.069, 19.154], [3.819, 2.843, 22.78], [3.819, 1.403, 21.256], [2.092, 5.314, 18.518], [7.32, 8.091, 22.782], [2.068, 5.243, 20.771], [2.069, 9.239, 22.355], [8.769, 6.119, 16.968], [3.867, 9.399, 18.948], [0.318, 6.654, 21.253], [5.57, 9.24, 22.356], [0.318, 1.404, 21.255], [2.069, 7.77, 20.963], [3.819, 0.033, 22.731], [7.412, 8.276, 15.45], [9.686, 0.34, 14.439], [3.379, 8.121, 17.477], [1.609, 9.24, 17.706], [7.318, 1.404, 21.256], [3.818, 6.655, 21.254], [5.735, 10.269, 18.495], [4.566, 5.391, 14.714], [1.099, 6.766, 14.838], [1.099, 3.908, 17.613], [9.882, 3.377, 15.368], [7.148, 0.291, 14.71], [9.938, 6.184, 13.979], [4.1, 1.588, 11.996], [3.624, 3.514, 13.048], [1.449, 1.285, 14.536], [2.539, 9.088, 15.302], [4.778, 2.702, 17.244]]}, "structure_after_r2SCAN": {"cell_angstrom": [10.5, 10.5, 28.0], "elements": "O Si Si O O O Si O O O O Si O Si Si O Si Si O O O Si Si O O O O O O O O O Si O O O Si Si O O O Si O O O O Si O Si O Si O O O O Si O O Si Si O O Si Si O O Si O Si O O O Hf O O Hf O O Hf O O O Hf Hf Hf O O Hf O O Hf O O Hf O O O Hf O O O O O O Hf Hf O O O O O O O O O O O Hf Hf O O O O O O Hf Hf O O Hf O O Hf Hf Hf O O O O Hf O Hf Hf Hf O Zr O O La O La O O O Zr", "tags": "11011110011110101111101110110111100101000000001100000110011111001001000012212211222112212211122211111112211121121222122111212212221122222111122111111111111", "positions_angstrom": [[1.408, 2.461, 9.589], [2.11, 8.243, 9.338], [0.545, 3.571, 8.818], [0.361, 2.227, 12.097], [10.166, 4.283, 9.99], [3.613, 9.579, 12.123], [0.756, 1.46, 10.698], [4.433, 6.752, 5.231], [5.133, 9.379, 5.727], [8.185, 9.24, 10.247], [4.858, 5.492, 9.468], [8.75, 4.998, 10.365], [3.591, 8.863, 9.69], [8.955, 9.348, 6.867], [3.926, 4.702, 14.21], [5.259, 4.156, 5.287], [8.78, 6.357, 13.074], [4.606, 9.203, 10.882], [9.87, 0.784, 10.334], [7.839, 5.896, 14.365], [7.607, 2.978, 14.856], [8.358, 6.497, 8.121], [1.934, 9.379, 12.02], [5.332, 10.593, 10.512], [2.004, 1.736, 16.729], [4.256, 7.725, 7.668], [8.852, 6.471, 9.656], [8.725, 5.182, 11.968], [6.817, 6.023, 8.045], [5.134, 9.972, 16.229], [5.883, 8.278, 11.24], [8.01, 7.67, 12.52], [5.816, 1.06, 9.27], [9.848, 2.943, 7.843], [9.446, 10.3, 8.081], [0.983, 10.23, 13.111], [4.066, 5.213, 5.665], [0.514, 1.299, 13.403], [5.896, 3.523, 7.697], [5.955, 1.586, 5.772], [10.474, 4.151, 5.554], [6.244, 3.152, 6.151], [1.408, 8.662, 7.904], [2.59, 8.597, 5.664], [10.284, 9.016, 5.942], [8.441, 7.936, 7.441], [4.493, 9.988, 14.682], [7.448, 1.103, 9.292], [6.064, 0.06, 6.385], [7.864, 3.404, 5.965], [1.165, 8.214, 6.371], [2.559, 4.74, 5.217], [1.379, 4.453, 7.72], [5.08, 2.371, 9.823], [1.99, 8.002, 13.034], [1.242, 4.994, 6.169], [0.971, 6.608, 6.2], [2.468, 6.644, 9.212], [7.376, 8.912, 11.637], [8.698, 10.59, 9.492], [3.957, 3.642, 15.54], [7.357, 4.308, 9.831], [9.262, 3.897, 6.629], [3.867, 6.323, 8.458], [2.006, 0.506, 11.038], [5.434, 0.229, 7.885], [4.122, 8.143, 6.07], [1.269, 8.616, 10.672], [6.134, 4.733, 8.758], [9.126, 5.378, 7.271], [7.634, 10.082, 6.228], [3.843, 5.244, 7.264], [1.158, 10.549, 15.714], [6.054, 8.42, 20.734], [6.053, 11.144, 20.541], [9.534, 1.756, 18.261], [9.554, 8.42, 20.733], [7.806, 5.934, 22.496], [8.489, 4.384, 15.69], [4.387, 4.814, 18.251], [9.556, 11.143, 20.541], [0.803, 3.493, 22.546], [9.554, 4.641, 22.122], [9.642, 5.658, 18.442], [6.304, 7.302, 14.843], [4.303, 5.935, 22.496], [9.552, 3.17, 20.733], [1.67, 3.522, 15.653], [4.303, 8.743, 22.548], [7.803, 3.492, 22.551], [9.017, 8.669, 16.784], [0.864, 1.852, 18.996], [7.388, 10.225, 12.54], [9.555, 9.89, 22.124], [0.804, 8.742, 22.547], [0.804, 0.685, 22.498], [4.901, 0.846, 13.942], [2.676, 0.9, 18.465], [5.237, 8.692, 14.038], [4.214, 7.294, 18.846], [2.632, 7.086, 16.635], [2.352, 5.203, 14.501], [9.269, 3.748, 17.69], [0.803, 5.935, 22.496], [2.554, 4.64, 22.122], [5.964, 6.159, 18.312], [6.311, 1.665, 16.828], [7.596, 9.528, 17.99], [7.804, 0.683, 22.498], [6.712, 4.693, 17.067], [5.66, 7.369, 16.729], [9.555, 5.894, 20.538], [4.364, 2.08, 18.696], [2.554, 11.143, 20.541], [6.054, 5.894, 20.54], [6.054, 3.169, 20.735], [7.713, 1.741, 18.979], [6.054, 4.641, 22.123], [7.803, 7.305, 21.022], [9.875, 10.731, 17.029], [0.766, 6.792, 18.886], [10.814, 8.678, 15.645], [2.554, 3.169, 20.733], [7.871, 6.687, 18.898], [4.304, 3.493, 22.548], [4.303, 2.054, 21.024], [2.568, 5.916, 18.284], [7.804, 8.742, 22.55], [2.553, 5.894, 20.539], [2.554, 9.89, 22.123], [9.293, 6.585, 16.758], [4.332, 9.996, 18.668], [0.803, 7.304, 21.021], [6.055, 9.891, 22.124], [0.802, 2.054, 21.023], [2.553, 8.421, 20.731], [4.304, 0.684, 22.499], [7.842, 8.716, 15.305], [9.903, 0.977, 14.519], [3.842, 8.683, 17.201], [2.057, 9.765, 17.515], [7.803, 2.055, 21.024], [4.303, 7.305, 21.022], [6.195, 10.846, 18.328], [4.993, 5.865, 14.422], [1.374, 7.178, 14.603], [1.522, 4.508, 17.427], [10.343, 3.933, 15.183], [7.407, 0.713, 14.561], [10.23, 6.573, 13.699], [4.046, 1.871, 11.852], [4.042, 3.866, 12.874], [1.763, 1.844, 14.295], [2.954, 9.6, 15.121], [5.202, 3.277, 17.091]]}, "run_times": ["melt and quench of 2 cells with the learned potential PET-MAD, 64 runs (155 atoms): 3,767 to 5,596 s each on 4 vCPUs (AMD EPYC, Intel Xeon).", "r²SCAN relaxation, 128 runs (155 atoms): 109 to 782 s each on 16 vCPUs (AMD EPYC, Intel Xeon).", "HSE06 single point, 3 runs (155 atoms): 532 to 714 s each on 16 vCPUs (AMD EPYC, Intel Xeon)."]}